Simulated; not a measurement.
{"formula": "CaMnTe2", "space_group": "P-3m1", "property": "effective masses", "method": {"name": "r²SCAN+rVV10 without spin–orbit coupling or phonons, as the bare bands' conductivity masses, averaged over each edge's carriers at 300 K", "program": "The DFT code and BoltzTraP2 26.3.1", "known_error": "We have no test on magnets, whose masses depend strongly on the functional."}, "notes": ["A carrier's mass is the harmonic mean over directions.", "The distance to the next band is the least at one k-point, among the states within 0.1 eV of the edge.", "The masses are averaged over magnetic domains.", "Spin–orbit coupling on its heavy atoms can change the masses markedly.", "The moments are held in their order, which a real crystal may have lost at 300 K. Another order, even of nearly the same energy, can halve or double a heavy mass.", "The magnetic cell is 4 times as large as the crystal's primitive cell. That folds the bands, so the next band can be the same one, brought from another wavevector.", "The remaining notes are on the crystal's structure and ground state.", "Without a U, the gap in r²SCAN+rVV10 of a compound with moments on an open d shell can be several times too narrow.", "r²SCAN+rVV10 can choose the wrong magnetic order, or give one to a crystal that really has none."], "structure": {"cell": {"a": 4.265, "c": 7.151}, "sites": [["Ca", "1a", 0, 0, 0], ["Mn", "1b", 0, 0, 0.5], ["Te", "2d", "1/3", "2/3", 0.2749]], "relaxed_in": "r²SCAN+rVV10", "starting_structure": "a calculated one from the Alexandria database"}, "values": {"electron_mass_mₑ": 0.51, "electron_masses_by_direction_mₑ": {"in the ab plane": 0.4, "along c": 1.2}, "electron_density_of_states_mass_mₑ": 0.84, "effective_density_of_conduction_states_at_300_K_per_cm3": 1.9e+19, "distance_to_the_next_conduction_band_of_its_spin_eV": 0.0, "hole_mass_mₑ": 0.64, "hole_masses_by_direction_mₑ": {"in the ab plane": 0.54, "along c": 1.1}, "hole_density_of_states_mass_mₑ": 1.3, "effective_density_of_valence_states_at_300_K_per_cm3": 3.5e+19, "distance_to_the_next_valence_band_of_its_spin_eV": 0.17}, "ground_state": {"method": "r²SCAN+rVV10", "program": "dft", "energy_above_hull_meV_per_atom": 60, "magnetic_order": "antiferromagnetic"}, "run_times": {"this_property": ["r²SCAN+rVV10 single point with band energies, 7 runs (16 atoms, 144 k-points, spin-polarised): from 25 s (bands at 1 k-point) to 2.1 min (bands at 320 k-points) on 16 vCPUs (AMD EPYC), summing to 10 min.", "BoltzTraP2, band interpolation and Boltzmann transport (16 atoms, 16 bands, 790 irreducible k-points): 28 s on 4 vCPUs (AMD EPYC).", "Together these used 2.8 vCPU-hours."]}}